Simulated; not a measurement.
{"formula": "Ta3N5", "space_group": "Cmcm", "property": "the optical frequencies, with the atoms that move in each", "method": {"name": "lattice dynamics at Γ, starting from the crystal as relaxed in rev-vdW-DF2", "program": "VASP 6.6.1", "run_in": "rev-vdW-DF2", "as_run": ["VASP calculated the vibrations at Γ from displacements in rev-vdW-DF2, for the relaxed crystal."], "in_general": "The harmonic frequencies at the zone centre of the primitive cell are calculated in the ground state's own method and magnetic order, for a metal or an insulator. They leave out the longitudinal shift, anharmonicity and the rest of the zone, so they can't show that a crystal is stable. Against 15 or more crystals' measurements, r²SCAN's and HSE06's highest frequency was typically 2 or 3% off, more if soft. Our DFT code gives the force constants, or VASP the forces on displaced atoms, from which our own scripts take them. The scripts impose the crystal's symmetry and the acoustic sum rule, and find the modes."}, "notes": ["VASP calculated the vibrations at Γ from displacements in rev-vdW-DF2, for the relaxed crystal."], "values": {"lowest_optical_vibration_at_Γ_in_cm⁻¹": 83, "highest_vibration_at_Γ_without_the_longitudinal_shift_in_cm⁻¹": 879}, "structure": {"cell": {"a": 3.889, "b": 10.279, "c": 10.299}, "sites": [["Ta", "4c", 0, 0.198, 0.25], ["Ta", "8f", 0, 0.1334, 0.5598], ["N", "4c", 0, 0.7637, 0.25], ["N", "8f", 0, 0.0471, 0.1195], ["N", "8f", 0, 0.3086, 0.0735]], "relaxed_in": "rev-vdW-DF2", "starting_structure": "a measured one from the Crystallography Open Database"}, "notes_on_the_results": {"notes": ["Optical vibrations at Γ in cm⁻¹, each with the element that has the largest share of its kinetic energy: 83 (93% Ta), 86 (96% Ta), 88 (93% Ta), 96 (99% Ta), 103 (97% Ta), 116 (99% Ta), 117 (99% Ta), 122 (97% Ta), 136 (99% Ta), 153 (94% Ta), 165 (91% Ta), 173 (100% N), 180 (97% Ta), 195 (96% Ta), 227 (97% Ta), 236 (96% N), 263 (97% Ta), 266 (87% N), 267 (95% N), 288 (94% N), 313 (91% N), 321 (94% N), 387 (96% N), 394 (96% N), 461 (95% N), 462 (94% N), 490 (98% N), 501 (98% N), 506 (97% N), 508 (100% N), 536 (97% N), 537 (97% N), 541 (97% N), 570 (99% N), 583 (98% N), 592 (99% N), 598 (100% N), 673 (96% N), 680 (99% N), 690 (99% N), 728 (99% N), 766 (99% N), 835 (98% N), 848 (99% N), 879 (100% N). In a polar crystal these are the transverse frequencies.", "Each element's frequency in cm⁻¹, if one of its atoms moved in every primitive cell, all in step, with the other atoms held, as a root mean square over sites and directions: Ta 169 and N 548. That leaves out the forces between an atom and its own copies, the nearest 3.9 Å away, so an atom that moved alone could be far faster. The root mean square of all the frequencies at Γ, with the three acoustic ones as zero, is 446 cm⁻¹."]}, "run_times": {"this_calculation": ["VASP, rev-vdW-DF2 forces in one displaced cell for Γ phonons, 18 runs (16 atoms, 108 k-points): 2.7 to 8.4 min each on 16 vCPUs, summing to 89 min."]}}